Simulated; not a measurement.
{"formula": "HfMo2O8", "space_group": "P-31c", "property": "spin–orbit splittings at the band edges", "method": {"name": "r²SCAN with spin–orbit coupling", "program": "dft", "known_error": "In our tests on 11 semiconductors with no atom heavier than tellurium, r²SCAN's split-off energies were typically 5% under the measured ones (in Carrier and Wei, arXiv:cond-mat/0403409), while its gaps are usually too narrow, and its spin splittings have had only one test against measurement (Sakano et al., arXiv:1205.3005)."}, "notes": ["The bands, and so the gap, were made self-consistent with spin–orbit coupling, with no atom moved.", "The crystal has an inversion, which with time reversal keeps every level twofold, so no band's spins are split.", "Coordinates of k are in the reciprocal axes of the conventional cell.", "The remaining notes are on the crystal's structure and ground state.", "A real form can lie above another if it is made at high pressure or temperature. DFT can also misrank two forms, as r²SCAN puts rutile above anatase, and hcp Co above bcc.", "In a wide-gap oxide of Ti, V, Nb, Ta, Mo or W, the gap in r²SCAN+rVV10 is typically 0 to 15% below the measured edge of absorption, by our tests."], "structure": {"cell": {"a": 10.069, "c": 11.401}, "sites": [["Hf", "2b", 0, 0, 0], ["Hf", "4f", "1/3", "2/3", 0.0296], ["Mo", "12i", 0.0166, 0.3429, 0.6529], ["O", "12i", 0.0052, 0.1693, 0.1047], ["O", "12i", 0.0514, 0.3643, 0.8001], ["O", "12i", 0.1634, 0.4966, 0.1307], ["O", "12i", 0.1618, 0.5008, 0.5721]], "relaxed_in": "r²SCAN+rVV10", "starting_structure": "a calculated one from the Materials Project"}, "values": {"r²SCAN_gap_without_the_coupling_eV": 3.65, "r²SCAN_gap_with_the_coupling_eV": 3.58, "valence_top_at": "near k = (0.67, −0.33, 0.13)", "conduction_bottom_at": "Γ", "valence_spin_splitting_meV": 0, "valence_spin_splitting_coefficient_α_eV_Å": 0, "conduction_spin_splitting_meV": 0, "conduction_spin_splitting_coefficient_α_eV_Å": 0}, "ground_state": {"method": "r²SCAN+rVV10", "program": "dft", "energy_above_hull_meV_per_atom": 22, "magnetic_order": "none"}, "notes_on_the_results": {"notes": ["Without the coupling, neither edge is a threefold level that lies clear of the other bands, so no split-off energy is given.", "The remaining notes are on the crystal's structure and ground state.", "The crystal lies 22 meV per atom above another structure of this formula, one from the Materials Project in space group C2/c."]}, "run_times": {"this_property": ["r²SCAN single point (66 atoms, 12 k-points): 25 s on 4 vCPUs (AMD EPYC).", "r²SCAN single point (66 atoms, 4×4×4 k-mesh): 26 s on 16 vCPUs (AMD EPYC).", "r²SCAN single point with band energies, 2 runs (66 atoms, 12 k-points): 20 s (bands at 10 k-points) and 33 s (bands at 13 k-points) on 16 vCPUs (AMD EPYC).", "r²SCAN+SOC single point with band energies (66 atoms, 12 k-points, with a search for the band edges over many further k-points): 90 s on 16 vCPUs (AMD EPYC).", "Together these used 47 vCPU-minutes."]}}